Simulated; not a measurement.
{"formula": "Mg2HfSnO6", "space_group": "R3", "property": "large polarons", "method": {"name": "r²SCAN, by Fröhlich's model and Feynman's solution of it, from the band masses, the Born charges and the vibrations at Γ", "program": "dft", "known_error": "In our tests on six simple semiconductors and halides, the electrons' coupling lay within 20% of the value that follows from measurements in five (listed by Devreese, arXiv:cond-mat/0004497) and was half of it in CuCl (whose measured phonon we took from memory), and holes, edges of d or f bands and compounds of Pb, Bi or Po weren't tested."}, "notes": ["Spin–orbit coupling is left out. Where an edge is made of the levels of Hf or Sn, other than s levels, it can change that carrier's mass severalfold, and the other values change with the mass.", "Masses are in electron masses, at the polar phonons' energy from each band edge, and α is the Fröhlich coupling. The model leaves out short-range forces, which can trap a carrier whatever its α.", "Here k is in the reciprocal vectors of the cell that is given.", "The remaining notes are on the crystal's structure and ground state.", "The gap in r²SCAN is typically 20 to 30% too narrow, by our tests."], "values": {"electron_frohlich_coupling": 1.68, "electron_polaron_binding_meV": 134, "electron_polaron_mass_m_e": 0.62, "hole_frohlich_coupling": null, "hole_polaron_binding_meV": null, "hole_polaron_mass_m_e": null, "mean_longitudinal_polar_phonon_meV": 78}, "structure": {"cell": {"a": 5.249, "c": 14.147}, "sites": [["Mg", "3a", 0, 0, 0], ["Mg", "3a", 0, 0, 0.4973], ["Hf", "3a", 0, 0, 0.2094], ["Sn", "3a", 0, 0, 0.707], ["O", "9b", 0.0354, 0.6727, 0.2735], ["O", "9b", 0.0352, 0.3607, 0.7728]], "relaxed_in": "r²SCAN", "starting_structure": "a calculated one from the Alexandria database"}, "ground_state": {"method": "r²SCAN", "program": "dft", "energy_above_hull_meV_per_atom": 26, "magnetic_order": "none"}, "notes_on_the_results": {"notes": ["ε∞ is 3.75 and ε₀ is 13.2, and 1/ε∞ − 1/ε₀, as a mean over directions, is 0.191. The longitudinal polar modes that screen most lie between 48 and 92 meV.", "Electrons, at Γ: the conductivity mass is 0.45, and α uses ⟨√m⟩² = 0.44. Summed over the polar modes, α is 1.68, and with a mean phonon of 78 meV the length √(ħ/2mω) is 10.6 Å. The polaron is bound by 134 meV, and its mass is 0.62.", "Holes, at a point near k = (0.25, 0.12, 0): the conductivity mass is 5.4, and α uses ⟨√m⟩² = 4.7. Summed over the polar modes, α is 5.51, and with a mean phonon of 78 meV the length √(ħ/2mω) is 3.2 Å. The polaron is bound by 476 meV, and its mass is 38. With the band's anisotropy, the coupling adds to the polaron's mass, to first order, as α = 6.66 would in a round band. By direction and band, the masses run from about 1.3 to 12 or more, so one mass stands for them only roughly. The polaron's binding and mass are unsure, since so strongly coupled a carrier may well trap itself and hop, which a large polaron's model doesn't describe. Many carriers would lie further from the edge than the band was followed, so the conductivity mass and the polaron's mass are rough. None of these numbers for the holes counts as a value, since in some directions their band turns back short of the energy at which its mass is fitted, so that the fitted masses jump from one direction to the next, and since in r²SCAN another valley at a point near k = (0, 0, 1.14), or a flat stretch of the band, lies within 0.05 eV of their edge, and the model leaves that out.", "Each band within 0.12 eV of an edge is calculated out to 0.4 Å⁻¹ from it, and interpolated smoothly between the calculated directions. The conductivity mass is from the carriers' mean squared speed in those bands, by Boltzmann's weights. Their kT is set to two fifths of the phonons' energy, so that a parabolic band's current would be carried at that energy.", "For the coupling and the range of masses, a band is taken as a parabola in each direction, which understates α and the polaron's mass where it flattens further out. Where it doesn't reach the phonons' energy, the parabola is fitted where it comes nearest to that, and is rough. In the coupling, a split-off band counts by its Boltzmann factor at 300 K, or is left out if it's over 0.04 eV away and flat in some direction. A polaron's mass is the conductivity mass times the factor that Feynman's whole solution gives for the ellipsoid that best fits its band."]}, "run_times": {"this_property": ["r²SCAN DFPT Γ-point phonons, permittivity and Born charges with their ground state (10 atoms, 98 k-points, further k-points of its own for the field's response): 18 s on 16 vCPUs (Intel Xeon).", "r²SCAN single point with band energies, 4 runs (10 atoms, 98 k-points): from 11 s (bands at 1 k-point) to 25 s (bands at 77 k-points) on 4 vCPUs (Intel Xeon), summing to 65 s.", "r²SCAN single point with band energies (10 atoms, 98 k-points, bands at 393 k-points): 27 s on 16 vCPUs (Intel Xeon).", "Together these used 16 vCPU-minutes."]}}